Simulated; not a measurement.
{"step": "Rh(C2H5)F5* + H* → RhF5* + C2H6*", "face": "Rh(111)", "about": "Part of a network of reactions for the thermal atomic layer deposition of Rh on itself. The slab was cut from the crystal at rev-vdW-DF2's lattice (a = 3.811 Å), and is 6.6 Å thick, with its lowest 50% of atoms held. In rev-vdW-DF2's tests of this slab with Cl, CO and an adatom, a finer k-mesh than the energies' moved an energy of adsorption by up to 0.01 eV (0.6%), a wider cell (where the site was the same) by 0.04 eV (2.1%), and more held layers by 0.06 eV (3.0%), where the percentages are of those energies' mean size. The clean slab has no moment in rev-vdW-DF2, but r²SCAN+rVV10 has a magnetic state that is 3 meV an atom lower, which isn't used.", "method": "Plane-wave PAW DFT in our DFT code. rev-vdW-DF2 made the structures and vibrations, from starts that learned potentials proposed, and r²SCAN+rVV10, optB88-vdW and RPBE are single points on those structures. optB88-vdW is close kin to rev-vdW-DF2, so their agreement shows little, and RPBE has no dispersion, so it binds large fragments too weakly. A star marks what is adsorbed. Each fragment is alone in its cell on a clean face, where a film that grows is crowded and rough. Energies are electronic, with no zero-point energy unless they say so. The slab is Rh64, with its lowest 32 atoms held, in a cell of 1.01 nm² by 27.5 Å, with a dipole correction. Its k-mesh is 2×2 shifted for structures and 3×3 shifted for energies, which are extrapolated from a Gaussian smearing of 0.2 eV. Each energy had a search for lower electronic states. rev-vdW-DF2's also tested for a magnet, and the other methods have spin only where it found one. Wavenumbers are with the slab held still, so by the reduced mass the stretch of a bond to one of its atoms is too low, by up to about half where that atom is much the lighter. Reactants and products are each at their lowest found, and apart, from runs that aren't among those timed here. Atoms count as bonded within 1.22 times the sum of their covalent radii plus 0.1 Å, and hollows of different stacking aren't told apart.", "search": "The learned potential PET-MAD began 36 scans and 80 guesses with the bonds half made, and refined the lowest. Another learned potential climbed from 32 copies of the lowest tops. DFT tried 2 of the lowest paths, and a lower one may exist. Moves between sites and conformers are taken to be faster than the step. One calculator jumped between all these structures, which is the likely cause of any warning on its trajectory's energy.", "known_errors": ["Against 15 barriers of small molecules on Ru, Rh, Ir and NiAl, derived from measurements (three are those of functionals that match molecular beams, one of them RPBE), the mean absolute error was 0.41 eV (46% of the mean size) in rev-vdW-DF2, 0.50 (55%) in r²SCAN+rVV10, 0.35 (39%) in optB88-vdW and 0.16 (18%) in RPBE. On average rev-vdW-DF2 put the 7 from the gas 0.56 eV (77%) too low, the 5 splittings on the surface 0.29 eV (31%) too low and the 3 recombinations 0.28 eV (22%) too high. In rev-vdW-DF2, 29 differences between them of over 0.2 eV (0.87 on average) were 58% off, and 86% had the right sign. So rev-vdW-DF2 missed our pass mark (0.2 eV and 25%, with differences under 50% off and 85% right in sign). RPBE met it. Trends between faces are barely tested. No measured case had a halogen, a precursor or a large ligand, or was on Mo or a silicide.", "In all 26 whole reactions that were checked against tabulated enthalpies (of metal halides, carbonyls and RuO₄), all four methods put the way from the gaseous precursor to the film too far uphill, by a mean 1.6 to 1.9 eV a molecule (47% to 57% of the mean size). Their spread doesn't show this error, and how it's shared among the steps is unknown.", "A random 162 steps were searched again on PET-MAD alone, about three times as hard and from another seed. In rev-vdW-DF2 its top was over 0.1 eV lower (about 14% of a typical barrier) in 24, and that much higher in 11. Only 10 of the lower ones were converged saddles that lead to the products, and those were at most 0.5 eV lower.", "As a test of the program alone, VASP made r²SCAN+rVV10 single points on the same structures for 1099 steps of smaller fragments without spin. Its barriers differed from our DFT code's by a mean 0.004 eV (0.6% of their mean size), and by at most 0.03."], "outcome": "On the lowest proposed path DFT couldn't converge this step's saddle, so the barrier is only an estimate, which may be too high or too low. The top is no stationary point: DFT relaxed it with its reacting coordinates held where PET-MAD's path was highest, and with springs on any other bond within the adsorbate that was about to part. Its distances from the slab were held too, as a first relaxation slid away from that point or was otherwise unsound. ", "reaction_energy_eV": {"rev-vdW-DF2": -0.42, "optB88-vdW": -0.42, "RPBE": -0.21, "signs": "agree"}, "in_rev-vdW-DF2": {"apart": {"Rh(C2H5)F5*": "F to 1 Rh (×3)", "H*": "H to 3 Rh", "RhF5*": "Rh to 2 Rh; F to 1 Rh (×4)", "C2H6*": "no bond to the slab"}, "at_the_top": {"bonds_to_the_slab_Å": {"F9–Rh(s)": [2.0], "F10–Rh(s)": [2.01], "F13–Rh(s)": [2.02], "H14–Rh(s)": [1.82, 1.92]}, "own_bonds_Å": {"Rh1–C2": 2.27, "C2–C5": 1.5, "Rh1–F9": 2.04, "Rh1–F10": 2.03, "Rh1–F11": 1.87, "Rh1–F12": 1.88, "Rh1–F13": 2.27}, "bader_charge_e": -1.27, "bader_charges_e": {"Rh1": 1.46, "C2": -0.09, "C5": 0.03, "F9": -0.59, "F10": -0.59, "F11": -0.51, "F12": -0.52, "F13": -0.61}, "work_function_eV": {"clean": 5.43, "with_it": 6.54}, "d_band_centre_of_the_bonded_atoms_when_clean_eV": -1.77, "moment_of_the_cell_μB": 0.91, "largest_move_of_a_slab_atom_Å": 0.07, "wavenumbers_cm-1": "243i 10i 27 54 72 89 105 116 123 147 163 183 189 210 228 241 276 312 345 347 357 475 487 587 596 617 778 821 866 939 1029 1155 1192 1330 1360 1402 1428 2810 2908 3001 3040 3063"}}, "doubts": ["Some of these results are doubtful; see the notes after them."], "notes_on_the_results": {"doubts": ["Rh(C2H5)F5* has a moment, but r²SCAN+rVV10 would make the whole slab a magnet. So that method ran without spin, and its energy includes rev-vdW-DF2's change with spin, of -0.11 eV.", "The top has a moment, but r²SCAN+rVV10 would make the whole slab a magnet. So that method ran without spin, and its energy includes rev-vdW-DF2's change with spin, of -0.06 eV."]}, "run_times": ["a search for a fragment's poses with the learned potential PET-MAD (77 atoms): 1,093 s on 16 vCPUs (Intel Xeon).", "a search for a step's saddles with the learned potential PET-MAD (78 atoms): 3,547 s on 16 vCPUs (Intel Xeon).", "rev-vdW-DF2 search for a saddle and its ends in our DFT code, with the learned potential PET-MAD choosing the steps (78 atoms): 18,855 s on 16 vCPUs (Intel Xeon).", "rev-vdW-DF2 relaxation of a slab in our DFT code (64 atoms): 27 s on 16 vCPUs (AMD EPYC).", "rev-vdW-DF2 single point on a slab in our DFT code, with a search for lower electronic states, 4 runs (64 to 78 atoms): 22 to 856 s each on 16 vCPUs (AMD EPYC, Intel Xeon).", "r²SCAN+rVV10 single point on a slab in our DFT code, with a search for lower electronic states, 2 runs (64 to 78 atoms): 122 to 258 s each on 16 vCPUs (AMD EPYC).", "optB88-vdW single point on a slab in our DFT code, with a search for lower electronic states, 2 runs (64 to 78 atoms): 34 to 436 s each on 16 vCPUs (AMD EPYC).", "RPBE single point on a slab in our DFT code, with a search for lower electronic states, 2 runs (64 to 78 atoms): 29 to 348 s each on 16 vCPUs (AMD EPYC, Intel Xeon).", "searches for saddles and their ends with a learned potential, and not DFT (78 atoms): 43 s on one shared H100.", "rev-vdW-DF2 relaxation of a held top in our DFT code, with the learned potential PET-MAD choosing the steps (78 atoms): 407 s on 16 vCPUs (Intel Xeon).", "rev-vdW-DF2 force constants of an adsorbate by finite differences in our DFT code, 3 runs (78 atoms): 688 to 937 s each on 16 vCPUs (AMD EPYC)."]}